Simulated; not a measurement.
{"formula": "Mo5Ge3C", "space_group": "P6_3/mcm", "property": "plasma frequency and Fermi velocity", "method": {"name": "r²SCAN", "program": "The DFT code and BoltzTraP2 26.3.1", "known_error": "In our tests on 28 metals, its plasma frequencies missed the measured ones by 13% in the median and were mostly too high, most of all in the magnets Fe and FeSn, at 1.7 and 2.6 times the measured."}, "notes": ["BoltzTraP2 interpolated the bands from 468 irreducible k-points. The sums over the Fermi surface are at 300 K, without spin–orbit coupling. The plasma frequency is Drude's, unscreened. All electrons are taken to have one mean free path λ, which isn't calculated. Correlations that make electrons heavier are left out."], "values": {"plasma_frequency_eV": 3.13, "rms_fermi_velocity_1e5_m_per_s": 2.9, "resistivity_times_mean_free_path_1e-16_ohm_m2": 15.7, "lowest_plasma_frequency_eV": 2.44, "highest_plasma_frequency_eV": 4.19, "resistivity_times_mean_free_path_along_best_axis_1e-16_ohm_m2": 9.45, "resistivity_times_mean_free_path_along_worst_axis_1e-16_ohm_m2": 23.3}, "structure": {"cell": {"a": 7.413, "c": 5.303}, "sites": [["Mo", "4d", "1/3", "2/3", 0], ["Mo", "6g", 0.2267, 0, 0.25], ["Ge", "6g", 0.5965, 0, 0.25], ["C", "2b", 0, 0, 0]], "relaxed_in": "r²SCAN", "starting_structure": "a calculated one from the Materials Project"}, "ground_state": {"method": "r²SCAN", "program": "dft", "energy_above_hull_meV_per_atom": 78, "magnetic_order": "none"}, "notes_on_the_results": {"notes": ["The plasma frequency is 2.44 eV in the ab plane and 4.19 along c, with a root mean square of 3.13.", "The resistivity times λ is 23.3 × 10⁻¹⁶ Ω m² in the ab plane and 9.45 along c, with a harmonic mean of 15.7."]}, "run_times": {"this_property": ["r²SCAN single point with band energies, 7 runs (18 atoms, 216 k-points): from 10 s (bands at 40 k-points) to 40 s (bands at 468 k-points) on 16 vCPUs (AMD EPYC), summing to 2.6 min.", "BoltzTraP2, band interpolation and Boltzmann transport, 4 runs (18 atoms, 13 bands): from 4 s (40 irreducible k-points) to 6 s (468 irreducible k-points) on 4 vCPUs (AMD EPYC), summing to 19 s.", "Together these used 43 vCPU-minutes."]}}